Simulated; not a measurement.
{"formula": "Na3ZnB5O10", "space_group": "P2_1/c", "property": "relaxed structure and formation energy", "method": {"name": "r²SCAN", "program": "dft", "known_error": "On oxides and halides in our tests, it missed measured formation enthalpies by 0.07 eV per atom and volumes by 1% on average. Its competing phases and elements may have used any of our builds. Put on one zero, their energies agreed within 0.13 meV per atom in nine of ten, but about one magnetic run in fifty ended in another state."}, "notes": ["A learned potential took the relaxation's first steps, and DFT finished it. No distortion of lower symmetry was looked for, except any that an order of spins or orbitals brings, so the crystal may be unstable against one.", "The hull is built from a list of measured and predicted phases of these elements, in the same method. Most of those were relaxed by a learned potential and then loosely by DFT, which in a few left the potential's cell as it was.", "A label such as Na1 counts that element's sites, in the structure's order.", "The formation energy is relative to bcc Na, hcp Zn, α-rhombohedral B and O₂ molecules.", "Our list of phases has no other structure of this formula, so none was compared.", "The gap in r²SCAN is typically 20 to 30% too narrow, by our tests."], "structure": {"cell": {"a": 6.505, "b": 18.164, "c": 7.9, "beta": 114.22}, "sites": [["Na", "4e", 0.1291, 0.0694, 0.3428], ["Na", "4e", 0.1674, 0.0803, 0.8918], ["Na", "4e", 0.2948, 0.741, 0.4201], ["Zn", "4e", 0.3566, 0.5959, 0.1978], ["B", "4e", 0.0503, 0.1952, 0.5015], ["B", "4e", 0.2956, 0.2032, 0.1698], ["B", "4e", 0.3171, 0.5768, 0.8414], ["B", "4e", 0.3274, 0.5714, 0.5357], ["B", "4e", 0.4374, 0.1658, 0.7292], ["O", "4e", 0.0863, 0.229, 0.0407], ["O", "4e", 0.126, 0.674, 0.1491], ["O", "4e", 0.1998, 0.1455, 0.6235], ["O", "4e", 0.2436, 0.5455, 0.6626], ["O", "4e", 0.2588, 0.5434, 0.9652], ["O", "4e", 0.2603, 0.5402, 0.3683], ["O", "4e", 0.3301, 0.1304, 0.1953], ["O", "4e", 0.4319, 0.6425, 0.8751], ["O", "4e", 0.4607, 0.2455, 0.7586], ["O", "4e", 0.477, 0.6298, 0.5881]], "relaxed_in": "r²SCAN", "before_relaxation": {"source": "a calculated one from the Materials Project", "space_group": "P2_1/c", "cell": {"a": 6.46, "b": 18.14, "c": 7.898, "beta": 114.05}, "sites": [["Na", "4e", 0.127, 0.0689, 0.342], ["Na", "4e", 0.1647, 0.0809, 0.8909], ["Na", "4e", 0.2953, 0.7408, 0.42], ["Zn", "4e", 0.3579, 0.5953, 0.1994], ["B", "4e", 0.0496, 0.1949, 0.5], ["B", "4e", 0.2938, 0.2029, 0.17], ["B", "4e", 0.3161, 0.5768, 0.8421], ["B", "4e", 0.3266, 0.5709, 0.5359], ["B", "4e", 0.4377, 0.166, 0.7304], ["O", "4e", 0.0846, 0.229, 0.0392], ["O", "4e", 0.1248, 0.6734, 0.1521], ["O", "4e", 0.1989, 0.1454, 0.6242], ["O", "4e", 0.2424, 0.5452, 0.6634], ["O", "4e", 0.2586, 0.5431, 0.9665], ["O", "4e", 0.26, 0.5391, 0.369], ["O", "4e", 0.3273, 0.1299, 0.1952], ["O", "4e", 0.4296, 0.6431, 0.8738], ["O", "4e", 0.4597, 0.2459, 0.7603], ["O", "4e", 0.4763, 0.6297, 0.5871]]}}, "values": {"formation_energy_eV_per_atom": -2.419, "energy_above_hull_meV_per_atom": 0, "cohesive_energy_eV_per_atom": 5.79, "band_gap_eV": 4.98, "gap_is_direct": false, "least_direct_gap_eV": 5.04, "density_g_per_cm3": 2.72, "volume_Å3_per_atom": 11.2, "magnetic_order": "none", "dimensions_of_bonding": 3, "is_polar": false, "nearest_neighbours_Å": {"B–O": 1.33, "Zn–O": 1.93, "Na–O": 2.27}, "neighbours": {"Na1": "6 O at 2.27 to 2.79 Å [1 more O at 3.11 Å]", "Na2": "8 O (5 at 2.30 to 2.61 and 3 at 3.03 to 3.11 Å) [1 more O at 3.49 Å]", "Na3": "7 O at 2.31 to 2.91 Å", "Zn": "4 O (1 at 1.93, 1 at 1.96 and 2 at 1.98 Å) [ZnO₄ tetrahedron, angles 94 to 116°]", "B1, B2, B3 and B4": "3 O at 1.33 to 1.41 Å", "B5": "4 O (1 at 1.46 and 3 at 1.47 Å)", "O1": "2 B at 1.41 Å (121° apart) and 2 Na at 2.63 and 3.08 Å", "O2": "1 B at 1.33 Å, 1 Zn at 1.98 Å (B–O–Zn 133°) and 3 Na (1 at 2.31, 1 at 2.54 and 1 at 2.91 Å)", "O3, O9 and O10": "2 B at 1.38 to 1.47 Å (120 to 125° apart) and 2 Na at 2.38 to 2.53 Å", "O4": "2 B at 1.40 and 1.41 Å (121° apart) and 3 Na (1 at 2.61, 1 at 2.79 and 1 at 3.03 Å)", "O5": "1 B at 1.33 Å, 1 Zn at 1.93 Å (B–O–Zn 113°) and 1 Na at 2.27 Å", "O6 and O7": "1 B at 1.34 Å, 1 Zn at 1.96 to 1.98 Å (B–O–Zn 113 to 117°) and 2 Na at 2.30 to 2.45 Å", "O8": "2 B at 1.38 and 1.47 Å (122° apart) and 1 Na at 2.38 Å"}, "shortest_distances_of_other_pairs_Å": {"Na–B": 2.75, "Na–Zn": 3.08, "Na–Na": 3.41}, "lowest_mixture_of_other_formulas": [{"formula": "Na2B4O7", "space_group": "P-1", "share_of_atoms": 0.684, "formation_energy_eV_per_atom": -2.533, "structure_is_from": "the Materials Project"}, {"formula": "NaBO2", "space_group": "R-3c", "share_of_atoms": 0.21, "formation_energy_eV_per_atom": -2.435, "structure_is_from": "the Materials Project"}, {"formula": "ZnO", "space_group": "P6_3mc", "share_of_atoms": 0.105, "formation_energy_eV_per_atom": -1.636, "structure_is_from": "the Materials Project"}], "energy_above_that_mixture_meV_per_atom": -1}, "measured": ["Measured: density 2.668 g/cm³ (calculated from X-ray cell, X-ray diffraction)."], "notes_on_the_results": {"notes": ["Through its 6 O, Na1 shares a face with 1 Na, edges with 1 Na, 1 Zn and 2 B, and corners with 3 Na (Na–O–Na 116 to 146°), 2 Zn and 4 B. Through its 8 O, Na2 shares a face with 1 Na, edges with 2 Na and 4 B, and corners with 3 Na, 3 Zn and 5 B. Through its 7 O, Na3 shares edges with 2 Na and 3 B, and corners with 4 Na, 2 Zn and 6 B. Through its 4 O, Zn shares an edge with 1 Na, and corners with 7 Na and 4 B. Through its 3 to 4 O, each B shares edges with 1 to 3 Na, and corners with 1 to 5 Na, 0 to 1 Zn and 2 to 4 B (B–O–B 120 to 125°).", "The relaxed crystal is itself among the listed phases, one from the Materials Project, and the Materials Project or the COD lists a sample in its space group.", "No moments survive from a start with parallel spins.", "The band gap is indirect, from a point near k = (0.27, 0, −0.41) to Γ. The least direct gap lies at Γ. Here k is in the reciprocal axes of the conventional cell."]}, "run_times": {"relaxation_and_ground_state": ["The learned potential PET-MAD, first guess at the structure, which DFT may not use (76 atoms): 23 s on 4 vCPUs (AMD EPYC).", "r²SCAN single point, 2 runs (76 atoms): 23 s (12 k-points, spin-polarised) and 28 s (60 k-points) on 16 vCPUs (AMD EPYC).", "r²SCAN relaxation (76 atoms, 12 k-points, 6 steps): 21 s on 16 vCPUs (AMD EPYC).", "r²SCAN single point with band energies, 3 runs (76 atoms, 12 k-points): from 19 s (bands at 10 k-points) to 42 s (bands at 52 k-points) on 16 vCPUs (AMD EPYC), summing to 81 s.", "Together these used 42 vCPU-minutes."]}}